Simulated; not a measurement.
{"formula": "MgBeSi2As4", "space_group": "I-4", "property": "Pockels effect", "method": {"name": "r²SCAN perturbation theory for χ⁽²⁾, the Raman tensors, the Born charges and the vibrations at Γ, in a clamped cell at 0 K and at low optical frequency", "program": "The DFT code, with our own scripts for combining those by Veithen, Gonze and Ghosez's formula", "known_error": "In our tests on three crystals whose gaps in r²SCAN are under 1.5 eV, CdSe's r was 0.9 times the measured one, GaAs's 1.4 times, and CuCl's had the wrong sign."}, "notes": ["r is in Voigt's notation, with x, y and z along a, b and c. Symmetry gives the entries that aren't listed, and all change sign in the inverted crystal.", "Each largest value is over all polarisations of the light and directions of the field. The field's sense, which isn't given, is the one that makes r positive, and its parts' signs follow that.", "A field E changes the refractive index n by −n³rE/2.", "The remaining notes are on the crystal's structure and ground state.", "The gap in r²SCAN is typically 20 to 30% too narrow, by our tests."], "structure": {"cell": {"a": 5.576, "c": 10.884}, "sites": [["Mg", "2a", 0, 0, 0], ["Be", "2c", 0, 0.5, 0.25], ["Si", "2b", 0, 0, 0.5], ["Si", "2d", 0, 0.5, 0.75], ["As", "8g", 0.2299, 0.2408, 0.3665]], "relaxed_in": "r²SCAN", "starting_structure": "a calculated one from the Open Quantum Materials Database"}, "values": {"largest_r_pm_per_V": 1.89, "largest_n3r_pm_per_V": 54.2, "largest_n3r_over_the_permittivity_along_the_field_pm_per_V": 4.89, "of_the_largest_r": {"light_polarised": "at θ = 60° from z and φ = −38° from x", "field": "at θ = 45° from z and φ = −38° from x", "electrons_part_pm_per_V": 2.55, "ions_part_pm_per_V": -0.66, "clamped_permittivity_along_the_field": 11.1, "vibrations_that_give_most": [{"frequency_cm-1": 437, "part_pm_per_V": -0.26, "kinetic_energy": "88% on Be"}, {"frequency_cm-1": 399, "part_pm_per_V": -0.16, "kinetic_energy": "79% on Si and 16% on As"}, {"frequency_cm-1": 476, "part_pm_per_V": -0.08, "kinetic_energy": "79% on Be and 16% on Si"}]}, "r_pm_per_V": {"r63": 1.73, "r41": 1.5, "r13": -0.43, "r51": -0.37}, "electrons_parts_pm_per_V": {"r63": 2.24, "r41": 2.14, "r13": -0.46, "r51": -0.44}, "ions_parts_pm_per_V": {"r63": -0.51, "r41": -0.65, "r13": 0.03, "r51": 0.07}, "refractive_indices_for_light_polarised": {"across c": 3.043, "along c": 3.111}}, "ground_state": {"method": "r²SCAN", "program": "dft", "energy_above_hull_meV_per_atom": 47, "magnetic_order": "none"}, "notes_on_the_results": {"notes": ["The electrons' response keeps r²SCAN's own gap, which is about 1.5 eV on its k-mesh, though a mesh can miss the band edges. The cell is clamped, as above its acoustic resonances, so the part that a piezoelectric strain adds is left out.", "The product n³r is largest for about the same light and field as r.", "The ratio of n³r to the clamped permittivity along the field is largest for about the same light and field as r."]}, "run_times": {"this_property": ["r²SCAN DFPT Raman tensors and χ⁽²⁾ with their ground state (8 atoms, 4×4×4 k-mesh, 8×8×8 k-mesh for the density and further k-points of its own for the field's response): 3.4 min on 16 vCPUs (AMD EPYC).", "r²SCAN DFPT Γ-point phonons, permittivity and Born charges with their ground state (8 atoms, 128 k-points, further k-points of its own for the field's response): 50 s on 16 vCPUs (AMD EPYC).", "Together these used 67 vCPU-minutes."]}}